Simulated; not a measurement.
{"formula": "HgGaPaO5", "space_group": "C2/c", "property": "electric field gradients and quadrupole couplings", "method": {"name": "r²SCAN", "program": "dft", "known_error": "These runs use's own PAW data, which differ from the ground state's."}, "notes": ["The gradients are for atoms at rest. Vzz is the tensor's principal value of largest size. A coupling is the size of eQVzz/h, for the isotope's tabulated quadrupole moment Q (Stone, IAEA, INDC(NDS)-0833, 2021). A site's number counts its element's sites in the structure's order.", "Spin–orbit coupling is left out, which can move the gradients at and beside Hg and Pa. In our tests it moved some heavy elements' by next to nothing, and Bi's in Bi₂Se₃ by over half.", "We haven't compared a gradient at Hg with measurement, so the known error doesn't cover it.", "The remaining notes are on the crystal's structure and ground state.", "Few compounds of Pa have been made, so a missing competing phase is likelier than usual.", "Where empty 5f levels set the gap, that in r²SCAN can be far narrower than a hybrid functional's, and we haven't tested it against measurement.", "With spin–orbit coupling a gap in r²SCAN is usually too narrow, so it needn't be nearer the real one than the gap without."], "caution": "Some of these results are doubtful; see the notes after them.", "structure": {"cell": {"a": 8.191, "b": 8.97, "c": 8.301, "beta": 117.87}, "sites": [["Hg", "4e", 0, 0.0688, 0.25], ["Ga", "4e", 0, 0.4099, 0.25], ["Pa", "4c", 0.25, 0.25, 0], ["O", "4e", 0, 0.8373, 0.25], ["O", "8f", 0.0844, 0.2679, 0.1446], ["O", "8f", 0.183, 0.4703, 0.9125]], "relaxed_in": "r²SCAN", "starting_structure": "a calculated one from the Alexandria database"}, "values": {"sites": {"Hg": {"Vzz_1e21_V_per_m2": -42.9, "asymmetry": 0.86, "Vzz_axis": "along b (towards a neighbouring O)", "isotope": "201Hg", "quadrupole_coupling_size_MHz": 401, "highest_NQR_line_MHz": 224}, "Ga": {"Vzz_1e21_V_per_m2": 5.0, "asymmetry": 0.59, "isotope": "69Ga", "quadrupole_coupling_size_MHz": 20.7, "highest_NQR_line_MHz": 10.9}, "Pa": {"Vzz_1e21_V_per_m2": 15.7, "asymmetry": 0.46}, "O1": {"Vzz_1e21_V_per_m2": 9.39, "asymmetry": 0.3, "isotope": "17O", "quadrupole_coupling_size_MHz": 5.82, "highest_NQR_line_MHz": 1.72}, "O2": {"Vzz_1e21_V_per_m2": -6.01, "asymmetry": 0.6, "isotope": "17O", "quadrupole_coupling_size_MHz": 3.72, "highest_NQR_line_MHz": 1.05}, "O3": {"Vzz_1e21_V_per_m2": 5.52, "asymmetry": 0.15, "isotope": "17O", "quadrupole_coupling_size_MHz": 3.42, "highest_NQR_line_MHz": 1.02}}}, "ground_state": {"method": "r²SCAN", "program": "dft", "energy_above_hull_meV_per_atom": 92, "magnetic_order": "none"}, "notes_on_the_results": {"notes": ["Where the asymmetry is near 1, Vzz's sign and axis say little."]}, "run_times": {"this_property": ["r²SCAN single point with electric field gradients (16 atoms, 144 k-points): 24 s on 4 vCPUs (Intel Xeon)."]}}